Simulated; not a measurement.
{"formula": "K4Au7Ge2", "space_group": "R-3m", "property": "Mössbauer parameters", "of": {"nucleus": "197Au"}, "method": {"name": "r²SCAN", "program": "dft", "known_error": "Those of linear gold(I) were 11 to 38% too small, and those of square-planar gold(III) up to 1.9 mm/s off, most of all where the measured one is near zero."}, "notes": ["Spin–orbit coupling is left out, which can move the gradients at and beside Au. In our tests it moved some heavy elements' by next to nothing, and Bi's in Bi₂Se₃ by over half.", "The line was fitted to shifts from −1.47 to +2.45 mm/s, so one outside that range may be further off."], "structure": {"cell": {"a": 6.511, "c": 28.017}, "sites": [["K", "6c", 0, 0, 0.1894], ["K", "6c", 0, 0, 0.3171], ["Au", "3a", 0, 0, 0], ["Au", "18h", 0.1426, 0.8574, 0.0804], ["Ge", "6c", 0, 0, 0.455]], "relaxed_in": "r²SCAN", "starting_structure": "a measured one from the Crystallography Open Database"}, "values": {"sites": {"Au1": {"isomer_shift_mm_per_s": null, "quadrupole_splitting_mm_per_s": -3.96, "Vzz_1e21_V_per_m2": -37.4, "asymmetry": 0, "Vzz_axis": "along c"}, "Au2": {"isomer_shift_mm_per_s": null, "quadrupole_splitting_mm_per_s": -4.31, "Vzz_1e21_V_per_m2": -40.5, "asymmetry": 0.13, "Vzz_axis": "towards a neighbouring Ge"}}}, "ground_state": {"method": "r²SCAN", "program": "dft", "energy_above_hull_meV_per_atom": 0, "magnetic_order": "none"}, "notes_on_the_results": {"notes": ["The parameters are for atoms at rest. Velocities are for the γ ray of 77.3 keV. The splitting has the sign of eQVzz, for the ground level's tabulated quadrupole moment Q of +547 mb (Stone, IAEA, INDC(NDS)-0833, 2021). A site's number counts its element's sites in the structure's order.", "At Au1 the isomer shift comes out as +3.05 mm/s.", "At Au2 the isomer shift comes out as +4.34 mm/s.", "By Löwdin's projections in the DFT code, Au1's d orbitals hold 9.76 electrons, and dxy + dx²−y² − (dxz + dyz)/2 − dz² is +0.10, with z along the axis of Vzz; Au2's d orbitals hold 9.77 electrons, and dxy + dx²−y² − (dxz + dyz)/2 − dz² is +0.14, with z along the axis of Vzz. These counts move charge from anions to cations, so they compare only between sites with like neighbours, and to about 0.03 electron. A positive imbalance makes Vzz more positive, but uneven p orbitals, which aren't counted, often outweigh it.", "The isomer shift is against a source in Pt, from the density at the nucleus by a straight line that is fitted to the measured shifts of 12 sites. It misses those by nearly a fifth of their range, so the shift isn't given as a value."]}, "run_times": {"this_property": ["r²SCAN single point with electric field gradients (13 atoms, 675 k-points): 52 s on 4 vCPUs (Intel Xeon).", "r²SCAN single point with electric field gradients on a coarser k-mesh as a check (13 atoms, 320 k-points): 56 s on 4 vCPUs (Intel Xeon).", "r²SCAN single point (13 atoms, 320 k-points): 14 s on 16 vCPUs (AMD EPYC).", "Together these used 11 vCPU-minutes."]}}